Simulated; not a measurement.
{"formula": "Ti4Rh4Pt5", "space_group": "I4/m", "property": "optical response and colour of a metal", "method": {"name": "r²SCAN", "program": "dft", "known_error": "In our tests on 21 metals, its reflectance near 633 nm missed the measured one by 4 percentage points in the median, but by 19 to 28 in copper, TiN and AuAl₂, and in an earlier test by 38 in VN."}, "notes": ["The spectrum is that of independent particles, without local fields or spin–orbit coupling. The free electrons' damping isn't calculated, but taken as 0.1 eV. The transitions between bands are smeared by 0.1 eV, and their lifetimes, which would smooth peaks and dips, are left out.", "A reflectance is a flat surface's at normal incidence, and the colour is that of its mirror reflection in daylight. They and ε are means over polarisations. The film is free-standing and has that mean ε, and the sunlight is AM1.5G. The sphere is far smaller than the wavelength, and a value for a range is a mean over photon energy. The dip is the lowest clear local minimum from 390 to 750 nm, and its place is only rough.", "The lowest plasmon is taken as the first energy at which ε₁ rises through zero with an ε₂ under 2, or under 5 if that zero is sharp. The strongest peak of energy loss can lie far higher. Over 8 eV ε₁ often grazes zero, so the plasmon can be many eV wide, and another zero could have counted. Its energy hasn't been tested against measurement."], "values": {"unscreened_plasma_energy_of_free_electrons_eV": 2.87, "least_unscreened_plasma_energy_over_polarisations_eV": 2.74, "polarisation_of_plasmon_and_onset": "along c", "lowest_plasmon_eV": 11.64, "interband_onset_eV": null, "reflectance_percent": {"450 nm": 63, "550 nm": 59, "633 nm": 59, "650 nm": 59}, "permittivity_at_633_nm": {"ε1": 7.1, "ε2": 33}, "dip_in_reflectance": {"wavelength_nm": 650, "reflectance_percent": 59}, "interband_ε2": {"0.5 eV": 79, "0.75 eV": 63, "1 eV": 45, "1.25 eV": 42, "1.5 eV": 40, "2 eV": 33, "3 eV": 27, "5 eV": 8.9}, "colour_CIELAB": {"L*": 82, "a*": 1, "b*": -3, "C*": 3}, "sunlight_absorbed_by_an_opaque_piece_percent": 38, "daylight_through_a_10_nm_film_percent": 12, "width_of_hyperbolic_range_eV": 0.0, "absorption_of_a_small_sphere_in_water_um2_per_um3": {"400 to 700 nm": 8.1, "700 to 1350 nm": 3.3}, "mean_interband_ε2_from_800_to_2500_nm": 51}, "structure": {"cell": {"a": 9.931, "c": 3.909}, "sites": [["Ti", "8h", 0.1306, 0.2419, 0], ["Rh", "8h", 0.0907, 0.6175, 0], ["Pt", "2a", 0, 0, 0], ["Pt", "8h", 0.3083, 0.4433, 0]], "relaxed_in": "r²SCAN", "starting_structure": "a calculated one from the Alexandria database"}, "ground_state": {"method": "r²SCAN", "program": "dft", "energy_above_hull_meV_per_atom": 70, "magnetic_order": "none"}, "notes_on_the_results": {"notes": ["The free electrons' plasma energy is 2.87 eV (2.7 across c and 3.1 along c). The plasmon is given for light polarised along c, where the crystal conducts best. That polarisation's ε₁ first rises through zero at 0.53 eV, but with an ε₂ of 75 that is too damped to count as a plasmon. The lowest zero that is sharp, or has little loss, is the plasmon at 11.64 eV.", "For light polarised along c, the ε₂ of the transitions between bands is already over 1 at 0.3 eV, the lowest energy that is looked at, so no onset is given. A clear window, in which it stays under 1 just above the plasmon, is looked for only where the plasmon lies under 5 eV.", "The absorption of a small sphere of it in water has no strong, clear peak between 0.5 and 5 eV, but rises to 53 μm² per μm³ by 5 eV. The sphere's plasmon needs ε₁ near −3.5 and a small ε₂.", "From 0.39 eV to 0.52 eV, ε₁ is negative for one polarisation and positive for another, and that is the widest of several such stretches. But to count as hyperbolic it has to be larger in size than ε₂ in both, and no such range is 0.05 eV wide. Within that stretch it comes nearest at 0.47 eV, where ε is 6.9 + 93i across c and −5.8 + 83i along c."]}, "run_times": {"this_property": ["r²SCAN single point with independent-particle optics (13 atoms, 324 k-points, 162-point k-mesh for the optics, 228 bands, k·p interpolation between the k-points): 2.8 min on 4 vCPUs (Intel Xeon)."]}}